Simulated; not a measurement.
{"material": "CaSi₂ on CdS(0001)", "family": "metallic compounds on III–V and II–VI semiconductors", "design": {"semiconductor": "CdS", "face": "(0001)", "contact": "CaSi2"}, "name": "CaSi₂ on CdS(0001)", "semiconductor": "CdS", "semiconductor_face": "(0001)", "contact": "CaSi2", "contact_structure": "CaSi₂ type", "contact_space_group": "R-3m", "spin": "none, so any magnetic order is left out", "terminating_element": null, "segregated_element": null, "method": "Periodic cells of alternating semiconductor and contact, each with two interfaces and its own orientation of the contact, which takes the strain. The learned potential PET-MAD chose each cell's endings and arrangement. Our DFT code then relaxed all but the semiconductor's middle in r²SCAN (PAW, 480 eV). A barrier joins r²SCAN's Fermi level to the bulk's HSE06 band edges through the electrostatic potential in that middle, with spin–orbit coupling in the valence edge. It is the named face's, and the interface energy is the mean of that face's and the opposite one's. The interface energy is against the bulk semiconductor and the strained contact, whose strain energy is the learned potential's, at the chemical potentials given, which are in the middle of any range that is left free, and against the pure element for any added atoms. That with no reservoir has each cell at the potentials that favour it least, of those that the two crystals allow. A relaxation has settled once its forces are under 0.12 eV/Å and the next step promises under 0.03 eV, or once they are under 0.35 eV/Å and two steps have gained under 0.03 eV.", "check_against_measurements": {"summary": "This method failed its comparison with measurements on such contacts. Against 47 published barriers of cleanly laid contacts on III–V crystals, nearly all pure metals and two on an antimony-covered face, it was 0.30 eV off (root mean square), and 0.19 eV too low on average. The difference between two contacts on one crystal was 0.22 eV off, which is worse than the 0.17 eV of predicting none, though the difference between two semiconductors under one metal did beat that. These compounds, the ordered alloys and interface energies are unchecked. So these values are this method's, and aren't known to be a real contact's.", "properties": {}}, "notes": ["on this polar face the barrier is rough, as the potential's slope in the semiconductor's middle is followed in a straight line to the face", "every interface is clean and at 0 K; the search lets the outer 3 to 4 Å of each crystal mix, which for a reactive metal can take up most or all of the contact, as that may be only 11 Å thick", "the search is short and can miss the lowest arrangement, and the barriers have no image lowering or band bending", "the k-mesh is shifted to leave out the zone's centre, so states at a band's very edge aren't sampled; a negative barrier means that the Fermi level lies in the band, and its size is rough", "VASP supplied the band edges' small steps from the k-mesh to the true extrema, and the spin–orbit shift", "the search could add or remove outer atoms, so the element that meets the contact needn't be the one that usually ends this face", "the comparison with measurements above has no II–VI crystal; in a separate one, electron barriers on ZnS, ZnTe and CdTe were nearly 0.4 eV too low"], "caution": "Some of these results are doubtful; see the notes after them.", "electron_barrier_eV": -0.6, "hole_barrier_eV": 2.77, "hse06_band_gap_eV": 2.16, "interface_energy_J_per_m2": -1.94, "interface_energy_with_no_reservoir_J_per_m2": -0.73, "values_are": "means over the cells", "cells_without_a_result": 0, "barrier_standard_error_eV": 0.11, "barrier_standard_error_is": "from these cells' scatter", "chemical_potentials_against_the_elements_eV": {"Cd": -0.81, "S": -0.81, "Ca": -0.65, "Si": -0.32}, "cells": [{"contact_face": "(0001)", "contact_strains_percent": [-6.6, -6.6], "area_angstrom2": 45.2, "formula": "Ca22Cd20S25Si32", "electron_barrier_eV": -0.71, "hole_barrier_eV": 2.88, "interface_energy_J_per_m2": -2.11, "rough_electron_barrier_at_the_opposite_face_eV": -0.35, "depth_of_the_deepest_atom_whose_bonding_differs_from_the_bulks_angstrom": 4.2, "k_mesh": [4, 4, 1], "largest_force_eV_per_angstrom": 0.098, "relaxation_settled": true, "thickest_mixed_layer_angstrom": 2.2, "contact_atoms": 54, "contact_atoms_over_3.6_angstrom_from_the_semiconductors": 44, "structure_from_the_learned_potential": {"lattice_angstrom": [[0.0, 7.223, 0.0], [-6.256, -3.612, 0.0], [2.63, 1.766, 49.252]], "species": ["Si", "Si", "Si", "Si", "Si", "Si", "Si", "Si", "Ca", "Ca", "Ca", "Ca", "S", "S", "S", "Cd", "Cd", "Ca", "S", "S", "S", "Cd", "Cd", "Cd", "S", "S", "S", "Cd", "Cd", "Cd", "S", "S", "S", "Cd", "Cd", "Cd", "S", "S", "S", "Cd", "Cd", "Cd", "S", "S", "S", "Cd", "Cd", "Cd", "Cd", "S", "S", "S", "Cd", "Cd", "Ca", "Ca", "S", "S", "S", "S", "Ca", "Ca", "Ca", "Si", "Si", "Si", "Si", "Si", "Si", "Si", "Si", "Ca", "Ca", "Ca", "Ca", "Si", "Si", "Si", "Si", "Si", "Si", "Si", "Si", "Ca", "Ca", "Ca", "Ca", "Si", "Si", "Si", "Si", "Si", "Si", "Si", "Si", "Ca", "Ca", "Ca", "Ca"], "cartesian_positions_angstrom": [[-5.276, 3.822, -17.534], [-2.137, 5.594, -17.53], [-5.244, 0.193, -17.525], [-2.138, 1.987, -17.513], [-1.075, 3.799, -16.504], [-4.238, 2.021, -16.498], [-1.096, 0.166, -16.488], [-4.215, -1.615, -16.481], [-2.143, 2.015, -14.328], [-5.28, 3.846, -14.274], [-5.258, 0.225, -14.271], [-2.131, 5.527, -14.254], [-3.114, 0.167, -12.662], [-0.089, 2.063, -12.535], [-3.262, 3.721, -12.434], [-6.259, 2.225, -11.688], [-4.228, -1.556, -11.098], [-2.117, 1.745, -10.731], [-0.051, 0.111, -9.121], [-4.122, 0.04, -9.017], [-2.096, 3.667, -8.808], [-2.029, -1.127, -8.004], [-4.278, 2.588, -7.999], [-6.221, -1.104, -7.989], [-6.256, -1.204, -5.5], [-2.085, 6.019, -5.5], [-4.17, 2.408, -5.5], [-4.17, 0.0, -4.666], [0.0, 0.0, -4.666], [-2.085, 3.612, -4.666], [-4.17, 0.0, -2.112], [0.0, 0.0, -2.112], [-2.085, 3.612, -2.112], [-6.256, -1.204, -1.277], [-2.085, 6.019, -1.277], [-4.17, 2.408, -1.277], [-6.256, -1.204, 1.277], [-2.085, 6.019, 1.277], [-4.17, 2.408, 1.277], [-4.17, 0.0, 2.112], [0.0, 0.0, 2.112], [-2.085, 3.612, 2.112], [-4.17, 0.0, 4.666], [0.0, 0.0, 4.666], [-2.085, 3.612, 4.666], [-6.256, -1.204, 5.5], [-2.085, 6.019, 5.5], [-4.17, 2.408, 5.5], [-3.888, 0.15, 7.784], [-4.615, 2.57, 8.019], [-2.149, 5.542, 8.016], [-6.166, -1.168, 8.312], [-2.356, 2.936, 9.211], [-0.711, 0.084, 9.235], [-5.766, 0.974, 10.372], [-4.114, -1.904, 10.373], [-2.944, 0.698, 10.455], [-2.078, 4.117, 11.574], [-5.798, 3.35, 11.589], [-5.225, -0.658, 12.537], [-1.436, 1.603, 12.681], [-0.273, 5.092, 13.666], [-4.037, 4.385, 13.769], [-1.532, 0.085, 15.378], [-1.707, 3.559, 15.675], [-4.535, 2.011, 15.728], [-4.774, -1.542, 16.29], [-2.536, 5.56, 16.556], [-5.887, 0.364, 16.658], [-5.821, 3.716, 16.655], [-2.495, 1.689, 16.74], [-0.484, 1.986, 18.873], [-3.735, 0.099, 18.864], [-0.593, 5.647, 18.926], [-3.643, 3.708, 18.7], [-4.726, 1.954, 21.05], [-1.587, 3.769, 21.053], [-4.689, -1.705, 21.064], [-1.611, 0.181, 21.084], [-0.525, 1.971, 22.086], [-3.7, 0.14, 22.088], [-0.556, 5.587, 22.086], [-3.655, 3.725, 22.106], [-4.731, 1.95, 24.287], [-1.578, 3.762, 24.286], [-4.708, -1.67, 24.284], [-1.6, 0.164, 24.279], [-5.754, 0.142, 26.444], [-2.643, 1.963, 26.444], [-5.768, 3.765, 26.444], [-2.624, 5.568, 26.445], [-0.558, 1.958, 27.379], [-3.67, 0.148, 27.379], [-0.539, 5.561, 27.379], [-3.683, 3.769, 27.38], [-1.588, 0.152, 29.533], [-4.731, -1.651, 29.541], [-1.595, 3.773, 29.543], [-4.712, 1.952, 29.544]]}, "structure_relaxed_in_r2scan": {"lattice_angstrom": [[0.0, 7.223, 0.0], [-6.256, -3.612, 0.0], [2.624, 1.762, 49.228]], "species": ["Si", "Si", "Si", "Si", "Si", "Si", "Si", "Si", "Ca", "Ca", "Ca", "Ca", "S", "S", "S", "Cd", "Cd", "Ca", "S", "S", "S", "Cd", "Cd", "Cd", "S", "S", "S", "Cd", "Cd", "Cd", "S", "S", "S", "Cd", "Cd", "Cd", "S", "S", "S", "Cd", "Cd", "Cd", "S", "S", "S", "Cd", "Cd", "Cd", "Cd", "S", "S", "S", "Cd", "Cd", "Ca", "Ca", "S", "S", "S", "S", "Ca", "Ca", "Ca", "Si", "Si", "Si", "Si", "Si", "Si", "Si", "Si", "Ca", "Ca", "Ca", "Ca", "Si", "Si", "Si", "Si", "Si", "Si", "Si", "Si", "Ca", "Ca", "Ca", "Ca", "Si", "Si", "Si", "Si", "Si", "Si", "Si", "Si", "Ca", "Ca", "Ca", "Ca"], "cartesian_positions_angstrom": [[-5.275, 3.817, -17.521], [-2.139, 5.594, -17.518], [-5.24, 0.184, -17.512], [-2.14, 1.986, -17.493], [-1.071, 3.804, -16.517], [-4.242, 2.016, -16.507], [-1.095, 0.164, -16.497], [-4.213, -1.623, -16.493], [-2.134, 2.018, -14.359], [-5.272, 3.835, -14.3], [-5.254, 0.208, -14.303], [-2.137, 5.533, -14.288], [-3.112, 0.179, -12.686], [-0.087, 2.043, -12.553], [-3.242, 3.711, -12.461], [-6.273, 2.181, -11.715], [-4.212, -1.559, -11.143], [-2.119, 1.756, -10.766], [-0.063, 0.1, -9.134], [-4.126, 0.03, -9.04], [-2.101, 3.663, -8.814], [-2.042, -1.124, -8.024], [-4.282, 2.553, -8.025], [-6.229, -1.129, -8.008], [-6.256, -1.204, -5.5], [-2.085, 6.019, -5.5], [-4.17, 2.408, -5.5], [-4.17, 0.0, -4.666], [0.0, 0.0, -4.666], [-2.085, 3.612, -4.666], [-4.17, 0.0, -2.112], [0.0, 0.0, -2.112], [-2.085, 3.612, -2.112], [-6.256, -1.204, -1.277], [-2.085, 6.019, -1.277], [-4.17, 2.408, -1.277], [-6.256, -1.204, 1.277], [-2.085, 6.019, 1.277], [-4.17, 2.408, 1.277], [-4.17, 0.0, 2.112], [0.0, 0.0, 2.112], [-2.085, 3.612, 2.112], [-4.17, 0.0, 4.666], [0.0, 0.0, 4.666], [-2.085, 3.612, 4.666], [-6.256, -1.204, 5.5], [-2.085, 6.019, 5.5], [-4.17, 2.408, 5.5], [-3.839, 0.166, 7.776], [-4.632, 2.614, 8.036], [-2.097, 5.488, 8.04], [-6.138, -1.165, 8.306], [-2.332, 2.941, 9.186], [-0.688, 0.089, 9.223], [-5.783, 0.971, 10.343], [-4.108, -1.925, 10.36], [-2.938, 0.694, 10.456], [-2.078, 4.102, 11.605], [-5.789, 3.332, 11.624], [-5.22, -0.667, 12.519], [-1.434, 1.583, 12.691], [-0.26, 5.074, 13.645], [-4.035, 4.372, 13.739], [-1.519, 0.089, 15.471], [-1.722, 3.63, 15.719], [-4.535, 2.002, 15.74], [-4.795, -1.539, 16.231], [-2.582, 5.595, 16.634], [-5.881, 0.359, 16.684], [-5.784, 3.706, 16.685], [-2.51, 1.743, 16.746], [-0.496, 1.983, 18.865], [-3.728, 0.127, 18.862], [-0.59, 5.637, 18.918], [-3.631, 3.709, 18.714], [-4.726, 1.968, 21.051], [-1.583, 3.761, 21.054], [-4.684, -1.702, 21.051], [-1.619, 0.184, 21.08], [-0.517, 1.967, 22.057], [-3.71, 0.147, 22.061], [-0.56, 5.588, 22.056], [-3.651, 3.735, 22.077], [-4.729, 1.956, 24.247], [-1.576, 3.76, 24.244], [-4.707, -1.67, 24.246], [-1.602, 0.163, 24.237], [-5.754, 0.143, 26.411], [-2.643, 1.958, 26.41], [-5.774, 3.761, 26.416], [-2.623, 5.563, 26.416], [-0.558, 1.96, 27.377], [-3.671, 0.144, 27.381], [-0.54, 5.557, 27.385], [-3.685, 3.763, 27.378], [-1.589, 0.144, 29.524], [-4.733, -1.658, 29.534], [-1.597, 3.764, 29.537], [-4.714, 1.943, 29.535]]}}, {"contact_face": "(0001)", "contact_strains_percent": [-4.9, -4.9], "area_angstrom2": 105.4, "formula": "Ca39Cd48S55Si54", "electron_barrier_eV": -0.5, "hole_barrier_eV": 2.66, "interface_energy_J_per_m2": -1.77, "rough_electron_barrier_at_the_opposite_face_eV": -0.44, "depth_of_the_deepest_atom_whose_bonding_differs_from_the_bulks_angstrom": 6.8, "k_mesh": [4, 4, 1], "largest_force_eV_per_angstrom": 0.061, "relaxation_settled": true, "thickest_mixed_layer_angstrom": 3.6, "contact_atoms": 93, "contact_atoms_over_3.6_angstrom_from_the_semiconductors": 67, "structure_from_the_learned_potential": {"lattice_angstrom": [[-2.085, 10.835, 0.0], [-8.341, -7.223, 0.0], [1.497, 1.142, 43.363]], "species": ["Si", "Si", "Si", "Si", "Si", "Si", "Si", "Si", "Si", "Si", "Si", "Si", "Si", "Si", "Si", "Si", "Si", "Si", "Ca", "Ca", "Ca", "Ca", "Cd", "Ca", "Cd", "Ca", "Ca", "S", "S", "S", "S", "S", "S", "Cd", "Cd", "Cd", "Cd", "Ca", "Ca", "Ca", "S", "S", "S", "S", "S", "S", "S", "Cd", "Cd", "Cd", "Cd", "Cd", "Cd", "Cd", "S", "S", "S", "S", "S", "S", "S", "Cd", "Cd", "Cd", "Cd", "Cd", "Cd", "Cd", "S", "S", "S", "S", "S", "S", "S", "Cd", "Cd", "Cd", "Cd", "Cd", "Cd", "Cd", "S", "S", "S", "S", "S", "S", "S", "Cd", "Cd", "Cd", "Cd", "Cd", "Cd", "Cd", "S", "S", "S", "S", "S", "S", "S", "Cd", "Cd", "Cd", "Cd", "Cd", "Cd", "Cd", "Cd", "Cd", "S", "S", "S", "S", "S", "S", "S", "Cd", "Cd", "Cd", "Cd", "Cd", "Ca", "Ca", "Ca", "Ca", "S", "S", "S", "S", "S", "Ca", "S", "S", "Ca", "Ca", "Ca", "Ca", "Ca", "Ca", "Si", "Si", "Si", "Si", "Si", "Si", "Si", "Si", "Si", "Si", "Si", "Si", "Si", "Si", "Si", "Si", "Si", "Si", "Ca", "Ca", "Ca", "Ca", "Ca", "Ca", "Ca", "Ca", "Ca", "Si", "Si", "Si", "Si", "Si", "Si", "Si", "Si", "Si", "Si", "Si", "Si", "Si", "Si", "Si", "Si", "Si", "Si", "Ca", "Ca", "Ca", "Ca", "Ca", "Ca", "Ca", "Ca", "Ca"], "cartesian_positions_angstrom": [[-5.446, 1.319, -17.437], [-4.637, -2.299, -17.426], [-6.201, 5.019, -17.32], [-2.499, 3.795, -17.329], [-3.297, 7.396, -17.319], [-1.923, 0.268, -17.316], [-8.202, -0.926, -17.262], [-8.953, 2.456, -17.196], [-7.54, -4.547, -17.133], [-4.035, 5.332, -16.621], [-6.78, 2.93, -16.512], [-3.432, 1.842, -16.492], [-2.587, -1.772, -16.488], [-6.007, -0.723, -16.479], [-8.172, -6.653, -16.363], [-5.401, -4.154, -16.282], [-8.884, -2.845, -16.194], [-9.687, 0.469, -16.125], [-1.46, 2.296, -14.473], [-7.293, 0.784, -14.419], [-4.975, 7.034, -14.374], [-7.697, 4.525, -14.23], [-4.416, 3.796, -14.218], [-3.901, -0.213, -14.183], [-1.733, 5.734, -13.818], [-2.031, 9.604, -13.784], [-6.892, -3.088, -13.546], [-7.969, -5.686, -12.7], [-2.212, -1.673, -12.432], [-5.968, -0.786, -12.401], [-6.746, 6.363, -12.383], [-7.919, 2.433, -12.346], [-3.276, 1.897, -12.291], [-8.679, -0.51, -11.576], [-3.478, 6.426, -11.581], [-1.638, 4.004, -11.522], [-1.533, 0.484, -11.098], [-5.694, 1.521, -10.927], [-4.28, -2.349, -10.711], [-8.229, 4.749, -10.684], [-8.346, -7.133, -9.011], [-8.304, -0.0, -9.009], [-4.21, 7.274, -9.0], [-6.248, 3.56, -8.979], [-6.184, -3.664, -8.984], [-4.19, -0.016, -8.968], [-2.061, 3.654, -8.936], [-2.088, 6.062, -8.045], [-8.338, 2.34, -8.003], [-8.35, -4.716, -7.996], [-6.306, -1.238, -7.993], [-2.043, -1.195, -7.991], [-4.07, 2.434, -7.984], [-6.168, 5.982, -7.982], [-8.341, -4.816, -5.5], [-2.085, 6.019, -5.5], [-6.256, -1.204, -5.5], [-8.341, 2.408, -5.5], [-2.085, -1.204, -5.5], [-4.17, 2.408, -5.5], [-6.256, 6.019, -5.5], [-6.256, -3.612, -4.666], [-8.341, 0.0, -4.666], [-4.17, 0.0, -4.666], [-6.256, 3.612, -4.666], [0.0, 0.0, -4.666], [-2.085, 3.612, -4.666], [-4.17, 7.223, -4.666], [-6.256, -3.612, -2.112], [-8.341, 0.0, -2.112], [-4.17, 0.0, -2.112], [-6.256, 3.612, -2.112], [0.0, 0.0, -2.112], [-2.085, 3.612, -2.112], [-4.17, 7.223, -2.112], [-8.341, -4.816, -1.277], [-2.085, 6.019, -1.277], [-6.256, -1.204, -1.277], [-8.341, 2.408, -1.277], [-2.085, -1.204, -1.277], [-4.17, 2.408, -1.277], [-6.256, 6.019, -1.277], [-8.341, -4.816, 1.277], [-2.085, 6.019, 1.277], [-6.256, -1.204, 1.277], [-8.341, 2.408, 1.277], [-2.085, -1.204, 1.277], [-4.17, 2.408, 1.277], [-6.256, 6.019, 1.277], [-6.256, -3.612, 2.112], [-8.341, 0.0, 2.112], [-4.17, 0.0, 2.112], [-6.256, 3.612, 2.112], [0.0, 0.0, 2.112], [-2.085, 3.612, 2.112], [-4.17, 7.223, 2.112], [-6.256, -3.612, 4.666], [-8.341, 0.0, 4.666], [-4.17, 0.0, 4.666], [-6.256, 3.612, 4.666], [0.0, 0.0, 4.666], [-2.085, 3.612, 4.666], [-4.17, 7.223, 4.666], [-8.341, -4.816, 5.5], [-2.085, 6.019, 5.5], [-6.256, -1.204, 5.5], [-8.341, 2.408, 5.5], [-2.085, -1.204, 5.5], [-4.17, 2.408, 5.5], [-6.256, 6.019, 5.5], [-0.062, 0.096, 7.791], [-6.25, 3.554, 7.876], [-6.014, -1.899, 7.923], [-1.605, 6.415, 8.007], [-8.441, 2.429, 8.107], [-4.028, 2.421, 8.072], [-2.278, -1.015, 8.173], [-8.641, -4.678, 8.159], [-5.859, 6.0, 8.224], [-2.382, 4.218, 8.715], [-6.257, -4.233, 8.818], [-3.572, 7.539, 8.946], [-7.565, -0.442, 9.225], [-5.714, 1.295, 10.182], [-4.3, -1.829, 10.03], [-2.28, 1.256, 10.073], [-8.916, 2.022, 10.883], [-5.379, 5.259, 10.973], [-2.788, 3.862, 11.288], [-5.652, -3.894, 11.412], [-4.077, 7.693, 11.462], [-8.336, -6.505, 11.468], [-8.591, -0.693, 11.69], [-8.391, -3.483, 11.961], [-6.611, 3.029, 12.049], [-3.958, 0.023, 12.072], [-8.376, 4.831, 13.348], [-2.42, 6.383, 13.404], [-6.676, 0.199, 13.43], [-4.025, 2.557, 13.423], [-1.415, -0.477, 13.489], [-4.084, -2.862, 13.556], [-8.049, -3.923, 15.071], [-6.608, 5.734, 15.475], [-9.51, 3.241, 15.494], [-3.903, 8.153, 15.51], [-3.192, 4.501, 15.557], [-8.759, -0.303, 15.608], [-6.0, 2.113, 15.636], [-5.393, -1.45, 15.656], [-2.548, 1.019, 15.668], [-1.014, 4.791, 16.327], [-0.363, 1.409, 16.314], [-6.08, -3.565, 16.312], [-7.427, 3.764, 16.381], [-3.233, -1.068, 16.401], [-4.565, 6.144, 16.441], [-1.845, 8.509, 16.489], [-6.726, 0.146, 16.588], [-3.947, 2.574, 16.573], [-4.599, 0.518, 18.56], [-7.371, -1.913, 18.537], [-3.946, -3.093, 18.472], [-1.818, 2.906, 18.546], [-6.706, -5.491, 18.55], [-5.345, 4.17, 18.548], [-1.136, -0.647, 18.481], [-8.105, 1.767, 18.545], [-2.471, 6.471, 18.5], [-3.223, 4.522, 20.736], [-6.0, 2.145, 20.738], [-2.52, 0.915, 20.742], [-8.767, -0.288, 20.72], [-5.286, -1.497, 20.729], [-3.921, 8.12, 20.7], [-8.087, -3.893, 20.747], [-6.707, 5.751, 20.733], [-9.492, 3.339, 20.723], [-4.615, 0.519, 21.726], [-7.37, -1.882, 21.73], [-3.913, -3.1, 21.746], [-1.832, 2.926, 21.743], [-6.694, -5.506, 21.738], [-5.31, 4.159, 21.744], [-1.138, -0.711, 21.713], [-8.096, 1.734, 21.713], [-2.51, 6.528, 21.712], [-3.21, 4.549, 23.983], [-6.021, 2.15, 23.872], [-2.503, 0.897, 23.913], [-8.761, -0.27, 23.898], [-5.304, -1.474, 23.968], [-3.884, 8.098, 23.873], [-8.058, -3.895, 23.889], [-6.767, 5.72, 24.009], [-9.508, 3.344, 23.94]]}, "structure_relaxed_in_r2scan": {"lattice_angstrom": [[-2.085, 10.835, 0.0], [-8.341, -7.223, 0.0], [1.413, 1.176, 43.336]], "species": ["Si", "Si", "Si", "Si", "Si", "Si", "Si", "Si", "Si", "Si", "Si", "Si", "Si", "Si", "Si", "Si", "Si", "Si", "Ca", "Ca", "Ca", "Ca", "Cd", "Ca", "Cd", "Ca", "Ca", "S", "S", "S", "S", "S", "S", "Cd", "Cd", "Cd", "Cd", "Ca", "Ca", "Ca", "S", "S", "S", "S", "S", "S", "S", "Cd", "Cd", "Cd", "Cd", "Cd", "Cd", "Cd", "S", "S", "S", "S", "S", "S", "S", "Cd", "Cd", "Cd", "Cd", "Cd", "Cd", "Cd", "S", "S", "S", "S", "S", "S", "S", "Cd", "Cd", "Cd", "Cd", "Cd", "Cd", "Cd", "S", "S", "S", "S", "S", "S", "S", "Cd", "Cd", "Cd", "Cd", "Cd", "Cd", "Cd", "S", "S", "S", "S", "S", "S", "S", "Cd", "Cd", "Cd", "Cd", "Cd", "Cd", "Cd", "Cd", "Cd", "S", "S", "S", "S", "S", "S", "S", "Cd", "Cd", "Cd", "Cd", "Cd", "Ca", "Ca", "Ca", "Ca", "S", "S", "S", "S", "S", "Ca", "S", "S", "Ca", "Ca", "Ca", "Ca", "Ca", "Ca", "Si", "Si", "Si", "Si", "Si", "Si", "Si", "Si", "Si", "Si", "Si", "Si", "Si", "Si", "Si", "Si", "Si", "Si", "Ca", "Ca", "Ca", "Ca", "Ca", "Ca", "Ca", "Ca", "Ca", "Si", "Si", "Si", "Si", "Si", "Si", "Si", "Si", "Si", "Si", "Si", "Si", "Si", "Si", "Si", "Si", "Si", "Si", "Ca", "Ca", "Ca", "Ca", "Ca", "Ca", "Ca", "Ca", "Ca"], "cartesian_positions_angstrom": [[-5.378, 1.3, -17.483], [-4.534, -2.283, -17.441], [-6.038, 5.003, -17.354], [-2.442, 3.752, -17.364], [-3.243, 7.356, -17.351], [-1.844, 0.193, -17.37], [-8.084, -0.971, -17.353], [-8.846, 2.552, -17.346], [-7.409, -4.62, -17.268], [-3.895, 5.298, -16.522], [-6.699, 2.933, -16.568], [-3.343, 1.771, -16.548], [-2.486, -1.813, -16.434], [-5.936, -0.735, -16.488], [-8.117, -6.654, -16.388], [-5.308, -4.18, -16.378], [-8.746, -2.93, -16.352], [-9.545, 0.545, -16.369], [-1.537, 2.443, -14.439], [-7.309, 0.739, -14.45], [-5.015, 6.957, -14.357], [-7.779, 4.538, -14.319], [-4.705, 3.512, -14.312], [-3.888, -0.234, -14.184], [-1.762, 5.815, -13.95], [-2.046, 9.484, -13.835], [-6.974, -3.072, -13.499], [-8.011, -5.702, -12.749], [-2.223, -1.676, -12.424], [-5.973, -0.783, -12.411], [-6.817, 6.368, -12.412], [-7.916, 2.475, -12.408], [-3.325, 1.873, -12.308], [-8.814, -0.306, -11.666], [-3.447, 6.461, -11.59], [-1.704, 4.115, -11.618], [-1.532, 0.497, -11.153], [-5.71, 1.543, -10.984], [-4.31, -2.338, -10.752], [-8.256, 4.742, -10.748], [-8.368, -7.114, -9.021], [-8.317, 0.009, -9.018], [-4.23, 7.288, -9.01], [-6.282, 3.563, -8.989], [-6.196, -3.673, -8.991], [-4.227, -0.016, -8.969], [-2.094, 3.658, -8.957], [-2.095, 6.062, -8.082], [-8.361, 2.34, -8.029], [-8.382, -4.702, -8.025], [-6.332, -1.237, -8.018], [-2.075, -1.182, -8.02], [-4.096, 2.439, -8.013], [-6.186, 5.985, -8.009], [-8.341, -4.816, -5.5], [-2.085, 6.019, -5.5], [-6.256, -1.204, -5.5], [-8.341, 2.408, -5.5], [-2.085, -1.204, -5.5], [-4.17, 2.408, -5.5], [-6.256, 6.019, -5.5], [-6.256, -3.612, -4.666], [-8.341, 0.0, -4.666], [-4.17, 0.0, -4.666], [-6.256, 3.612, -4.666], [0.0, 0.0, -4.666], [-2.085, 3.612, -4.666], [-4.17, 7.223, -4.666], [-6.256, -3.612, -2.112], [-8.341, 0.0, -2.112], [-4.17, 0.0, -2.112], [-6.256, 3.612, -2.112], [0.0, 0.0, -2.112], [-2.085, 3.612, -2.112], [-4.17, 7.223, -2.112], [-8.341, -4.816, -1.277], [-2.085, 6.019, -1.277], [-6.256, -1.204, -1.277], [-8.341, 2.408, -1.277], [-2.085, -1.204, -1.277], [-4.17, 2.408, -1.277], [-6.256, 6.019, -1.277], [-8.341, -4.816, 1.277], [-2.085, 6.019, 1.277], [-6.256, -1.204, 1.277], [-8.341, 2.408, 1.277], [-2.085, -1.204, 1.277], [-4.17, 2.408, 1.277], [-6.256, 6.019, 1.277], [-6.256, -3.612, 2.112], [-8.341, 0.0, 2.112], [-4.17, 0.0, 2.112], [-6.256, 3.612, 2.112], [0.0, 0.0, 2.112], [-2.085, 3.612, 2.112], [-4.17, 7.223, 2.112], [-6.256, -3.612, 4.666], [-8.341, 0.0, 4.666], [-4.17, 0.0, 4.666], [-6.256, 3.612, 4.666], [0.0, 0.0, 4.666], [-2.085, 3.612, 4.666], [-4.17, 7.223, 4.666], [-8.341, -4.816, 5.5], [-2.085, 6.019, 5.5], [-6.256, -1.204, 5.5], [-8.341, 2.408, 5.5], [-2.085, -1.204, 5.5], [-4.17, 2.408, 5.5], [-6.256, 6.019, 5.5], [0.198, 0.357, 8.455], [-6.548, 4.142, 7.821], [-5.771, -1.957, 7.881], [-1.417, 6.318, 7.953], [-8.434, 2.358, 8.132], [-4.356, 2.583, 8.074], [-2.073, -0.874, 8.136], [-8.725, -4.487, 8.104], [-5.011, 6.182, 8.749], [-2.869, 4.508, 8.806], [-6.07, -4.428, 7.774], [-3.078, 7.834, 9.029], [-7.466, -0.566, 9.124], [-5.778, 1.314, 9.991], [-3.98, -2.13, 9.924], [-2.387, 1.391, 9.906], [-8.891, 1.867, 10.939], [-5.175, 5.352, 11.281], [-2.68, 3.866, 11.332], [-5.414, -3.914, 11.509], [-3.595, 7.946, 11.627], [-8.279, -6.511, 11.256], [-8.389, -0.827, 11.628], [-8.177, -3.571, 11.653], [-6.53, 2.978, 11.948], [-3.944, 0.023, 11.857], [-8.284, 4.825, 13.259], [-2.166, 6.247, 13.357], [-6.558, 0.166, 13.382], [-3.978, 2.485, 13.366], [-1.357, -0.521, 13.331], [-4.015, -2.824, 13.6], [-8.06, -3.907, 15.028], [-6.606, 5.747, 15.477], [-9.5, 3.264, 15.416], [-3.866, 8.152, 15.534], [-3.23, 4.528, 15.491], [-8.723, -0.262, 15.558], [-5.98, 2.132, 15.584], [-5.361, -1.436, 15.652], [-2.522, 0.994, 15.584], [-1.044, 4.836, 16.262], [-0.357, 1.413, 16.284], [-6.085, -3.544, 16.288], [-7.421, 3.756, 16.351], [-3.208, -1.057, 16.408], [-4.57, 6.15, 16.458], [-1.799, 8.546, 16.466], [-6.702, 0.172, 16.567], [-3.913, 2.568, 16.52], [-4.59, 0.538, 18.525], [-7.379, -1.9, 18.475], [-3.944, -3.084, 18.426], [-1.795, 2.927, 18.479], [-6.68, -5.491, 18.483], [-5.328, 4.163, 18.497], [-1.116, -0.636, 18.438], [-8.091, 1.769, 18.525], [-2.466, 6.501, 18.455], [-3.206, 4.538, 20.687], [-5.998, 2.153, 20.706], [-2.512, 0.938, 20.704], [-8.763, -0.281, 20.69], [-5.29, -1.478, 20.696], [-3.906, 8.144, 20.658], [-8.07, -3.88, 20.71], [-6.692, 5.764, 20.694], [-9.48, 3.356, 20.696], [-4.608, 0.536, 21.664], [-7.368, -1.874, 21.682], [-3.9, -3.075, 21.668], [-1.817, 2.946, 21.68], [-6.681, -5.488, 21.678], [-5.296, 4.167, 21.67], [-1.134, -0.687, 21.649], [-8.096, 1.742, 21.66], [-2.512, 6.545, 21.659], [-3.205, 4.554, 23.884], [-6.031, 2.167, 23.815], [-2.505, 0.925, 23.84], [-8.761, -0.261, 23.852], [-5.287, -1.46, 23.905], [-3.887, 8.137, 23.809], [-8.049, -3.89, 23.855], [-6.706, 5.762, 23.89], [-9.499, 3.344, 23.868]]}}], "notes_on_the_results": {"notes": ["in cells 1 and 2 the two interfaces together are rich in the semiconductor's anions, as the search could choose among a face's endings and add atoms; a real contact with fewer to draw on could have another barrier", "at electron barriers under 0.18 eV the Fermi level is inside r²SCAN's own conduction band, whose electrons may hold the barrier up", "in all of its cells the two crystals have mixed, so the interface isn't abrupt: the barrier there is that of the mixed layer found, and not of the contact's own crystal and face, and the interface energy includes the heat of that reaction, as far as this thin cell and short search let it go", "the search could add or remove atoms at the chemical potentials given, as if from a reservoir, and the interface energy includes what that gained; had the two crystals been their only source, with pure elements left over, the same cells would give −0.73 J/m², or less if those elements reacted in turn", "the calculated gap is 0.2 to 0.4 eV narrower than the measured one"]}, "run_times": ["structure search with the learned potential PET-MAD, 2 runs (99 to 196 atoms): 1,001 to 1,967 s each on 16 vCPUs (AMD EPYC).", "r²SCAN relaxation in our DFT code, 2 runs (99 to 196 atoms): 68 to 1,054 s each on 16 vCPUs (AMD EPYC, Intel Xeon).", "r²SCAN single point in our DFT code (99 atoms): 225 s on 16 vCPUs (AMD EPYC).", "r²SCAN single point in our DFT code (196 atoms): 542 s on 60 vCPUs (AMD EPYC)."]}